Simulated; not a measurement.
{"step": "SiCl2* → SiCl* + Cl*", "face": "MnP-type RhSi(011)", "about": "Part of a network of reactions for the thermal atomic layer deposition of RhSi on itself. The slab was cut from the crystal at rev-vdW-DF2's lattice (a = 5.570, b = 3.107, c = 6.393 Å), and is 7.0 Å thick, with its lowest 50% of atoms held and Si outermost. In rev-vdW-DF2 it had the lowest surface energy of 38 endings of 9 low-index faces that aren't polar, each in its smallest cell, at chemical potentials midway between those of the film's equilibria with its two neighbouring solids. In rev-vdW-DF2's tests of this slab with Cl, CO and an adatom, a finer k-mesh than the energies' moved an energy of adsorption by up to 0.02 eV (1.2%), and more held layers by 0.05 eV (3.8%), where the percentages are of those energies' mean size. The film is taken to be this form of the crystal, though it may grow in another, or be amorphous.", "method": "Plane-wave PAW DFT in our DFT code. rev-vdW-DF2 made the structures and vibrations, from starts that learned potentials proposed, and r²SCAN+rVV10, optB88-vdW and RPBE are single points on those structures. optB88-vdW is close kin to rev-vdW-DF2, so their agreement shows little, and RPBE has no dispersion, so it binds large fragments too weakly. A star marks what is adsorbed. Each fragment is alone in its cell on a clean face, where a film that grows is crowded and rough. Energies are electronic, with no zero-point energy unless they say so. The slab is Rh48Si48, with its lowest 48 atoms held, in a cell of 1.58 nm² by 22.5 Å, with a dipole correction. Its k-mesh is 2×2 shifted for structures and 2×2 shifted for energies, which are extrapolated from a Gaussian smearing of 0.2 eV. Each energy had a search for lower electronic states. rev-vdW-DF2's also tested for a magnet, and the other methods have spin only where it found one. Wavenumbers are with the slab held still, so by the reduced mass the stretch of a bond to one of its atoms is too low, by up to about half where that atom is much the lighter. Reactants and products are each at their lowest found, and apart, from runs that aren't among those timed here. Free molecules and solids were relaxed in rev-vdW-DF2 too, in cells and meshes of their own, and each method has one cutoff for them and the slab. Atoms count as bonded within 1.22 times the sum of their covalent radii plus 0.1 Å, and hollows of different stacking aren't told apart.", "search": "The learned potential PET-MAD began 18 scans and 40 guesses with the bonds half made, and refined the lowest, which it also tried at 24 other places. Another learned potential climbed from 32 copies of the lowest tops. DFT tried 3 of the lowest paths, and a lower one may exist. Moves between sites and conformers are taken to be faster than the step. One calculator jumped between all these structures, which is the likely cause of any warning on its trajectory's energy.", "known_errors": ["Against 15 barriers of small molecules on Ru, Rh, Ir and NiAl, derived from measurements (three are those of functionals that match molecular beams, one of them RPBE), the mean absolute error was 0.41 eV (46% of the mean size) in rev-vdW-DF2, 0.50 (55%) in r²SCAN+rVV10, 0.35 (39%) in optB88-vdW and 0.16 (18%) in RPBE. On average rev-vdW-DF2 put the 7 from the gas 0.56 eV (77%) too low, the 5 splittings on the surface 0.29 eV (31%) too low and the 3 recombinations 0.28 eV (22%) too high. In rev-vdW-DF2, 29 differences between them of over 0.2 eV (0.87 on average) were 58% off, and 86% had the right sign. So rev-vdW-DF2 missed our pass mark (0.2 eV and 25%, with differences under 50% off and 85% right in sign). RPBE met it. Trends between faces are barely tested. No measured case had a halogen, a precursor or a large ligand, or was on Mo or a silicide.", "A random 162 steps were searched again on PET-MAD alone, about three times as hard and from another seed. In rev-vdW-DF2 its top was over 0.1 eV lower (about 14% of a typical barrier) in 24, and that much higher in 11. Only 10 of the lower ones were converged saddles that lead to the products, and those were at most 0.5 eV lower.", "As a test of the program alone, VASP made r²SCAN+rVV10 single points on the same structures for 1099 steps of smaller fragments without spin. Its barriers differed from our DFT code's by a mean 0.004 eV (0.6% of their mean size), and by at most 0.03."], "outcome": "The top is a saddle that was converged on DFT's forces, with a negative curvature along its mode. DFT relaxations from its two sides gave the structures before and after it. Those could stop at 0.05 eV/Å, so either may be a shelf and no true minimum.", "top_above_the_reactants_eV": {"rev-vdW-DF2": 0.29, "r²SCAN+rVV10": 0.32, "optB88-vdW": 0.3, "RPBE": 0.22, "range": "0.10 eV, 35% of their mean size (0.03 eV without RPBE)"}, "top_above_the_free_molecule_eV": {"rev-vdW-DF2": -2.42, "r²SCAN+rVV10": -2.79, "optB88-vdW": -2.36, "RPBE": -1.68, "range": "1.11 eV, 48% of their mean size (0.43 eV without RPBE)", "signs": "agree"}, "reaction_energy_eV": {"rev-vdW-DF2": -0.04, "r²SCAN+rVV10": -0.01, "optB88-vdW": -0.05, "RPBE": -0.3, "range": "0.29 eV, of values near zero (0.04 eV without RPBE)", "signs": "too near zero to tell"}, "rates": {"about": "By transition-state theory, at kT/h over the highest in free energy of the top and the two sides, with no tunnelling, diffusion or count of equivalent paths. Where two fragments meet, a constant is per site, and is to be multiplied by both coverages. The adsorbate's atoms vibrate harmonically on a rigid slab, with imaginary modes and those under 50 cm⁻¹ raised to that, which understates the entropy of what is loosely bound.", "°C": [200, 300, 400], "forward": {"rev-vdW-DF2_zero_point_change_to_the_top_eV": -0.02, "rev-vdW-DF2_prefactor_over_the_top_at_300_°C_per_s": "5.3e+12", "log10_rate_constant_per_s": {"rev-vdW-DF2": [9.8, 10.4, 10.7], "r²SCAN+rVV10": [9.5, 10.1, 10.5], "optB88-vdW": [9.7, 10.3, 10.7], "RPBE": [10.6, 11.0, 11.2], "range": [1.1, 0.9, 0.7], "range_without_RPBE": [0.3, 0.3, 0.2]}}, "backward": {"rev-vdW-DF2_zero_point_change_to_the_top_eV": 0.0, "rev-vdW-DF2_prefactor_over_the_top_at_300_°C_per_s": "2.8e+12", "log10_rate_constant_per_s": {"rev-vdW-DF2": [9.0, 9.6, 10.0], "r²SCAN+rVV10": [9.0, 9.6, 10.0], "optB88-vdW": [8.8, 9.4, 9.9], "RPBE": [6.9, 7.9, 8.6], "range": [2.1, 1.7, 1.4], "range_without_RPBE": [0.2, 0.2, 0.1]}}, "from_the_gas": {"about": "Of an ideal gas that is trapped at every collision, and then either leaves or takes this step, on 15 sites a nm².", "collisions_per_site_and_s_at_10_Pa": [8100.0, 7400.0, 6800.0], "log10_chance_per_collision": {"rev-vdW-DF2": [0.0, 0.0, 0.0], "r²SCAN+rVV10": [0.0, 0.0, 0.0], "optB88-vdW": [0.0, 0.0, 0.0], "RPBE": [0.0, 0.0, 0.0], "range": [0.0, 0.0, 0.0], "range_without_RPBE": [0.0, 0.0, 0.0]}}}, "in_rev-vdW-DF2": {"apart": {"SiCl2*": "Si to 2 Rh", "Cl*": "Cl to 1 Si", "SiCl*": "Si to 3 Rh and 2 Si"}, "along_the_path": {"before": {"eV_against_the_top_on_the_structures_mesh": -0.27, "parting_Si2–Cl3_Å": 2.1, "bonded": "Si to 2 Rh"}, "top": {"eV_against_the_top_on_the_structures_mesh": 0.0, "parting_Si2–Cl3_Å": 3.46, "bonded": "Si to 2 Rh and 1 Si; Cl to 1 Si"}, "after": {"eV_against_the_top_on_the_structures_mesh": -0.39, "parting_Si2–Cl3_Å": 4.21, "bonded": "Si to 3 Rh and 2 Si; Cl to 1 Si"}}, "at_the_top": {"bonds_to_the_slab_Å": {"Si2–Rh(s)": [2.25, 2.29], "Si2–Si(s)": [2.86], "Cl3–Si(s)": [2.12]}, "own_bonds_Å": {"Cl1–Si2": 2.05}, "bader_charge_e": -0.06, "bader_charges_e": {"Cl1": -0.71, "Si2": 1.39, "Cl3": -0.74}, "work_function_eV": {"clean": 4.84, "with_it": 4.94}, "d_band_centre_of_the_bonded_atoms_when_clean_eV": -2.06, "largest_move_of_a_slab_atom_Å": 0.26, "wavenumbers_cm-1": "105i 45 61 67 91 206 267 306 583", "structure_Å": "Cl1 0.00 0.00 2.97; Si2 -0.49 -0.67 1.09; Cl3 -0.07 -3.87 2.35; Si(s) -0.16 0.57 -1.46; Rh(s) 0.46 -1.67 -0.68; Rh(s) -2.18 -0.69 -0.45; Si(s) 0.21 -3.99 0.25"}}, "notes": ["No barrier was sought between the gas and its adsorbed state."], "run_times": ["a search for a fragment's poses with the learned potential PET-MAD (99 atoms): 401 s on 16 vCPUs (AMD EPYC).", "a search for a step's saddles with the learned potential PET-MAD (99 atoms): 835 s on 16 vCPUs (Intel Xeon).", "rev-vdW-DF2 search for a saddle and its ends in our DFT code, with the learned potential PET-MAD choosing the steps (99 atoms): 855 s on 16 vCPUs (AMD EPYC).", "rev-vdW-DF2 relaxation of a slab in our DFT code (96 atoms): 34 s on 16 vCPUs (AMD EPYC).", "rev-vdW-DF2 single point on a slab in our DFT code, with a search for lower electronic states, 3 runs (96 to 99 atoms): 20 to 224 s each on 16 vCPUs (AMD EPYC).", "r²SCAN+rVV10 single point on a slab in our DFT code, with a search for lower electronic states, 2 runs (96 to 99 atoms): 98 to 135 s each on 16 vCPUs (AMD EPYC).", "optB88-vdW single point on a slab in our DFT code, with a search for lower electronic states, 2 runs (96 to 99 atoms): 34 to 35 s each on 16 vCPUs (AMD EPYC).", "RPBE single point on a slab in our DFT code, with a search for lower electronic states, 2 runs (96 to 99 atoms): 19 to 33 s each on 16 vCPUs (AMD EPYC, Intel Xeon).", "searches for saddles and their ends with a learned potential, and not DFT (99 atoms): 8 s on one shared H100.", "rev-vdW-DF2 force constants of an adsorbate by finite differences in our DFT code (99 atoms): 902 s on 16 vCPUs (Intel Xeon)."]}